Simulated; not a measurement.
{"formula": "KMnF4·H2O", "space_group": "C2/c", "property": "band gap", "method": {"name": "HSE06, without phonons or spin–orbit coupling", "program": "dft", "known_error": "In our tests on 44 magnetic insulators of 3d metals, HSE06 missed the measured gap, mostly an edge of absorption, by 0.7 eV on average, and was usually too wide."}, "notes": ["The least direct gap is taken within one spin.", "Excitations within a partly filled d shell can absorb light far below this gap.", "Coordinates of k are in the reciprocal axes of the conventional cell.", "The remaining notes are on the crystal's structure and ground state.", "r²SCAN+U can choose the wrong magnetic order, or give one to a crystal that really has none."], "values": {"band_gap_eV": 3.74, "gap_type": "indirect", "valence_top_at": "zone-boundary point k = (0.5, 0.5, −0.5)", "conduction_bottom_at": "zone-boundary point k = (1, 0, 0)", "least_direct_gap_eV": 3.77, "least_direct_gap_at": "zone-boundary point k = (1, 0, 0)", "sizes_of_the_largest_moments_within_atomic_spheres_μB": {"Mn": 3.29}}, "structure": {"cell": {"a": 13.706, "b": 6.181, "c": 10.332, "beta": 103.42}, "sites": [["K", "8f", 0.0784, 0.2392, 0.4432], ["Mn", "4c", 0.25, 0.25, 0], ["Mn", "4e", 0, 0.7468, 0.25], ["O", "8f", 0.2389, 0.3165, 0.1976], ["H", "8f", 0.1804, 0.4052, 0.2003], ["H", "8f", 0.2035, 0.1059, 0.7496], ["F", "8f", 0.069, 0.4689, 0.6826], ["F", "8f", 0.073, 0.0394, 0.6886], ["F", "8f", 0.1013, 0.2416, 0.9404], ["F", "8f", 0.2476, 0.4642, 0.4643]], "relaxed_in": "r²SCAN+U (U = 1.7 eV on Mn)", "starting_structure": "a measured one from the Crystallography Open Database"}, "ground_state": {"method": "r²SCAN+U", "program": "dft", "energy_above_hull_meV_per_atom": 3, "band_gap_eV": 2.0, "magnetic_order": "ferrimagnetic"}, "notes_on_the_results": {"notes": ["Both edges belong to the spin of the positive moments."]}, "run_times": {"this_property": ["HSE06 single point with band energies (36 atoms, 24 k-points, bands at 4 k-points, spin-polarised): 1.9 min on 16 vCPUs (AMD EPYC)."]}}